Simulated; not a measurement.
{"formula": "Ba2Fe4CP3", "space_group": "Amm2", "property": "electric field gradients and quadrupole couplings", "method": {"name": "r²SCAN", "program": "dft", "known_error": "In our tests on 74 crystals, none a known magnet or with a U, 83 quadrupole couplings lay typically 10% from the measured ones, but small ones can be far off, and in four salts with nearly degenerate d orbitals Fe's Mössbauer splittings were mostly 1.6 to 3 times too large."}, "notes": ["The gradients are for atoms at rest. Vzz is the tensor's principal value of largest size. A coupling is the size of eQVzz/h, for the isotope's tabulated quadrupole moment Q (Stone, IAEA, INDC(NDS)-0833, 2021). A site's number counts its element's sites in the structure's order.", "The gradients are those of the magnetic state, whose order, uneven filling of the orbitals or slight distortion can give a site a gradient or an asymmetry that the structure's symmetry forbids. Where it makes a site's atoms differ, the largest is given. An NQR line leaves out the hyperfine field of that order, which would split it.", "The remaining notes are on the crystal's structure and ground state.", "r²SCAN puts the magnetic metals Cr, Fe and Co too low in energy beside many of their compounds, so one that has been made can seem unstable, most of all where that element is among its competing phases.", "r²SCAN can give a metal moments that are too large, or that the real one lacks, and can choose the wrong order."], "caution": "Some of these results are doubtful; see the notes after them.", "values": {"sites": {"Ba1": {"Vzz_1e21_V_per_m2": -11.9, "asymmetry": 0.54, "Vzz_axis": "along c", "isotope": "137Ba", "quadrupole_coupling_size_MHz": 67.8, "highest_NQR_line_MHz": 35.5}, "Ba2": {"Vzz_1e21_V_per_m2": -11.0, "asymmetry": 0.62, "Vzz_axis": "along c", "isotope": "137Ba", "quadrupole_coupling_size_MHz": 62.6, "highest_NQR_line_MHz": 33.2}, "Fe": {"Vzz_1e21_V_per_m2": 2.49, "asymmetry": 0.25}, "C": {"Vzz_1e21_V_per_m2": 2.22, "asymmetry": 0.15}, "P1": {"Vzz_1e21_V_per_m2": -1.62, "asymmetry": 0.5}, "P2": {"Vzz_1e21_V_per_m2": 0.63, "asymmetry": 0.28}, "P3": {"Vzz_1e21_V_per_m2": -0.61, "asymmetry": 0.03}}}, "structure": {"cell": {"a": 5.304, "b": 5.394, "c": 12.479}, "sites": [["Ba", "2a", 0, 0, 0], ["Ba", "2b", 0.5, 0, 0.5024], ["Fe", "8f", 0.2388, 0.2412, 0.7419], ["C", "2a", 0, 0, 0.683], ["P", "2a", 0, 0, 0.3474], ["P", "2b", 0.5, 0, 0.1492], ["P", "2b", 0.5, 0, 0.8397]], "relaxed_in": "r²SCAN", "starting_structure": "a calculated one, made by putting other elements into a structure from the Materials Project or the Crystallography Open Database and relaxing it with the learned potential PET-OMat"}, "ground_state": {"method": "r²SCAN", "program": "dft", "energy_above_hull_meV_per_atom": 104, "magnetic_order": "antiferromagnetic"}, "notes_on_the_results": {"notes": ["At Fe, C, P1, P2 and P3, a coarser mesh of k-points may change the gradient by up to a quarter, or by 0.04 × 10²¹ V/m² where it is small."]}, "run_times": {"this_property": ["r²SCAN single point with electric field gradients, 2 runs (20 atoms, spin-polarised): 46 s (240 k-points) and 91 s (576 k-points) on 16 vCPUs (AMD EPYC)."]}}